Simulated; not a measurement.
{"formula": "NiCu3", "space_group": "Cmmm", "property": "magnetic moments under pressure", "method": {"name": "r²SCAN, from cells of slightly less and more volume with the shape and atoms relaxed, at 0 K", "program": "dft", "known_error": "In our tests of r²SCAN on three strongly magnetic metals, the net moment's fall with pressure was within 12% of the measured one in two of them, but three times too small in YFe₂, and in 29 crystals whose d ln m/d ln V was 1 or more, another meta-GGA found no magnetic order in half, and typically differed by a factor of two in the rest."}, "caution": "Some of these results are doubtful; see the notes after them.", "structure": {"cell": {"a": 2.638, "b": 4.118, "c": 8.248}, "sites": [["Ni", "2a", 0, 0, 0], ["Cu", "2d", 0, 0, 0.5], ["Cu", "4l", 0, 0.5, 0.2471]], "relaxed_in": "r²SCAN", "starting_structure": "a calculated one from the Materials Project"}, "values": {"log_moment_slope_with_log_volume": 3.62, "hydrostatic_bulk_modulus_GPa": 173}, "ground_state": {"method": "r²SCAN", "program": "dft", "energy_above_hull_meV_per_atom": 61, "magnetic_order": "ferromagnetic", "kind_of_order_is_decided_in_this_method": false}, "notes_on_the_results": {"notes": ["With 2% less and more volume (steps of 0.02 in ln V), and the shape and atoms relaxed, in the same magnetic order, the pressure changes by +3.64 and −3.29 GPa, which is a bulk modulus of 173 GPa. Each 1% of volume changes a by 0.20%, b by 0.40% and c by 0.40%.", "The integral of the spin density's size, which is 0.12 μB per atom, changes by −7.67% when squeezed and by +6.82% when stretched, so d ln m/d ln V is 3.62. The net moment changes by −0.024 and +0.021 μB per formula unit.", "Its elastic constants didn't settle whether the structure is mechanically stable, and these results are for it with its symmetry kept.", "The remaining notes are on the crystal's structure and ground state.", "Another structure of this formula, one built by analogy with a form of PdCu₃, in space group P4/mmm, lies 36 meV per atom below the crystal.", "The magnetic order is undecided, since the lowest states are too close to rank with confidence. DFT often gives a metal weak moments that the real one lacks, so this one's may not be real."]}, "run_times": {"this_property": ["r²SCAN relaxation in a fixed cell, 8 runs (4 atoms, 4,608 k-points, spin-polarised): from 20 s (1 step) to 28 s (3 steps) on 16 vCPUs (AMD EPYC), summing to 3.1 min."]}}